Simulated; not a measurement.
{"formula": "Na5Np3O12", "space_group": "P-62m", "property": "Bader charges", "method": {"name": "r²SCAN+U (U = 1 eV on Np), with Bader's analysis of the density", "program": "our DFT code", "known_error": "In our tests on over 100 crystals, our DFT code's and VASP's mean charges of an element differed by 0.01 e in the median, and by about 0.3 e at most, in perchlorates, where our DFT code's match a calculation with all the electrons."}, "notes": ["Sites are numbered by element in the order of the structure's list, and are given only where an element's atoms differ by 0.05 e or more.", "A Bader charge is not an oxidation state: in a salt it's usually smaller, and in an alloy it also counts how the atoms share the space.", "Our own script averages the atoms' charges, and gives any maximum of the density on a bond between two like atoms of a non-metal or metalloid to those atoms.", "Electrons between the atoms, as in an electride, count as an atom's unless the density has a maximum there.", "The values leave out spin–orbit coupling.", "The remaining notes are on the crystal's structure and ground state.", "The ground state's moments on neptunium are the spins alone, without the orbital moments that spin–orbit coupling brings. The real moments on neptunium, and their order, may be quite different, or they may vanish.", "r²SCAN+U can choose the wrong magnetic order, or give one to a crystal that really has none.", "With a U, an order of the f orbitals can distort a crystal far more than it really does."], "caution": "The crystal's structure or ground state is in some doubt; see the notes after the results.", "structure": {"cell": {"a": 9.571, "c": 6.934}, "sites": [["Na", "4h", "1/3", "2/3", 0.2484], ["Na", "6i", 0.2902, 0, 0.2505], ["Np", "3f", 0.6652, 0, 0], ["Np", "3g", 0.6651, 0, 0.5], ["O", "6i", 0.5319, 0, 0.2555], ["O", "6i", 0.799, 0, 0.2557], ["O", "6j", 0.216, 0.442, 0], ["O", "6k", 0.2169, 0.4426, 0.5]], "relaxed_in": "r²SCAN+U (U = 1 eV on Np)", "starting_structure": "a calculated one from the Alexandria database"}, "values": {"mean_charges_e": {"Na": 0.89, "Np": 2.83, "O": -1.08}, "charges_of_unlike_sites_e": {"Np1": 2.79, "Np2": 2.87, "O1": -1.12, "O2": -1.11, "O3": -1.07, "O4": -1.03}, "mean_basin_volumes_Å3": {"Na": 8.4, "Np": 14.4, "O": 15.7}}, "ground_state": {"method": "r²SCAN+U", "program": "our DFT code", "energy_above_hull_meV_per_atom": 48, "magnetic_order": "ferromagnetic", "kind_of_order_is_decided_in_this_method": false}, "notes_on_the_results": {"notes": ["The remaining notes are on the crystal's structure and ground state.", "The crystal's relaxation began in space group P-62m with 20 atoms in the primitive cell, and didn't keep that symmetry.", "The magnetic order is undecided, since the runs disagree on how the lowest states rank.", "The ground state's Fermi level lies less than 0.1 eV above a gap of about 0.5 eV, with 1 electron between them for every 40 atoms, and about 0.1 eV below a gap of about 1.1 eV, with 2 holes between them for every 40 atoms.", "The crystal comes out as a metal with its U, which suits insulators: a U favours moments, and an order of charges or orbitals that would open a gap can be missed."]}, "run_times": {"this_property": ["Our DFT code, r²SCAN+U single point with Bader charges (40 atoms, 252 k-points, spin-polarised): 5.8 min on 16 vCPUs (Intel Xeon)."]}}